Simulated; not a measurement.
{"material": "I4/mmm Pa(110) on Fm-3m Pd(111)", "family": "joints between two conductors", "design": {"substrate": "Pd", "film": "Pa", "fit": 1}, "method": "One abrupt interface between two stoichiometric slabs in vacuum, at 0 K, with the film strained to the substrate. Indices are on the axes of each space group's standard setting. Each crystal was relaxed beforehand in r²SCAN+rVV10 in VASP. The learned potential PET-MAD ranked its faces and endings, and with D3 chose the arrangement, and but for magnetic metals and some other magnets set the film's thinning and inner displacements and each slab's far face, which DFT holds as they are. r²SCAN+rVV10 in our DFT code (PAW, 480 eV, dipole correction) relaxed up to 6 Å on each side of the interface, and the same atoms of each slab alone, for up to three pairs of endings. The values are those of the pair with the highest work of separation less the cost of its two cuts, which is the potential's less what the bare slabs gain in DFT.", "check_against_measurements": {"summary": "The works were compared with published values for 30 pairs. The 6 pairs of solid elements, whose values rest on estimated surface energies, were 0.27 J/m² off (root mean square), but the 24 of a metal on a carbide, nitride or boride, mostly measured as liquid drops and then raised by 28% (the median by which the solid metals' calculated surface energies exceed their liquids' measured surface tensions), were 1.3 J/m² too high on average, and their differences hardly beat predicting none (1.15 against 1.26 J/m²). The work functions of 41 faces, nearly all of elements, were 0.31 eV off, and 0.11 eV too low on average. Works between other compounds, and the distance, are unchecked. About a fifth of the library was added after this comparison: most of its magnets, ordered alloys and semimetals, every crystal of over 24 atoms, and those with Pr, Nd or a noble gas.", "properties": {"work of separation": {"bar": "missed, with an error in a change of 1.18 J/m², against a bar of 0.45 and 1.44 for predicting no change", "least_change_taken_as_resolved": "1.45 J/m²"}, "contact potential": {"bar": "missed, with an error in a change of 0.41 eV, against a bar of 0.30 and 0.82 for predicting no change", "least_change_taken_as_resolved": "0.45 eV"}}}, "warnings": ["Nothing tests how far the two crystals would react in time, or whether this interface could be grown. Other faces, endings or oxygen contents can give very different values."], "substrate": {"formula": "Pd", "space_group": "Fm-3m", "lattice_lengths_A": [3.897, 3.897, 3.897], "face": "(111)", "cells_in_the_ending": 1, "outer_planes_before_relaxing": "Pd, Pd at 2.3 Å", "bare_work_function_eV": 5.33}, "film": {"formula": "Pa", "space_group": "I4/mmm", "lattice_lengths_A": [3.911, 3.911, 3.18], "face": "(110)", "cells_in_the_ending": 1, "outer_planes_before_relaxing": "Pa, Pa at 2.8 Å", "note": "The lattice lengths are the unstrained crystal's, and the bare levels the strained film's.", "bare_work_function_eV": 3.69}, "fit": "3 cells of Pa(110) on 4 of Pd(111), with [1-1-3] along [10-1], in 26.3 Å² and 39 atoms; the film is strained by +0.1% and −0.4% in the plane and +0.5% along its normal", "values": {"work_of_separation_J_per_m2": 4.94, "shortest_distance_across_A": 2.57, "contact_potential_eV": -1.65}, "standard_errors": {}, "definitions": {"work_of_separation_J_per_m2": "The energy to part the interface into two relaxed slabs, with the film still strained.", "shortest_distance_across_A": "The shortest distance between an atom of the substrate and one of the film.", "contact_potential_eV": "The film's work function less the substrate's, on the bare faces that join."}, "search": ["the learned potential PET-MAD, with D3's dispersion, relaxed 32 placings, and has a work of separation of 5.42 J/m² for this one"], "other_endings": [], "bonding": "shortest distance across 2.57 Å (Pa–Pd, the film's atom first); contacts within 1.17 times their covalent radii and 0.7 Å of both atoms' shortest: Pa–Pd 22.8 per nm² at 2.57–3.00 Å", "structure": {"cell_A": [[5.512, 0.0, 0.0], [-2.756, 4.773, 0.0], [0.0, 0.0, 38.4]], "symbols": "Pd Pd Pd Pd Pd Pd Pd Pd Pd Pd Pd Pd Pd Pd Pd Pd Pd Pd Pd Pd Pd Pd Pd Pd Pa Pa Pa Pa Pa Pa Pa Pa Pa Pa Pa Pa Pa Pa Pa", "substrate_atoms": 24, "positions_from_the_learned_potential_A": [[1.38, 0.8, 6.88], [0.0, 1.59, 9.13], [-1.38, 2.39, 11.36], [1.38, 0.8, 13.59], [-0.01, 1.57, 15.84], [2.79, 4.68, 18.15], [0.0, 3.18, 6.88], [-1.38, 3.97, 9.13], [2.76, 4.77, 11.36], [0.0, 3.18, 13.59], [-1.35, 3.98, 15.82], [4.13, 2.38, 18.12], [4.14, 0.8, 6.88], [2.76, 1.59, 9.13], [1.38, 2.39, 11.36], [4.13, 0.8, 13.59], [2.74, 1.61, 15.83], [2.8, 0.07, 18.16], [2.76, 3.18, 6.88], [1.38, 3.97, 9.13], [0.0, 4.77, 11.36], [2.76, 3.19, 13.59], [1.38, 3.97, 15.85], [1.3, 2.38, 18.19], [-0.6, 3.75, 31.52], [3.56, 2.91, 28.76], [-0.55, 3.7, 26.0], [3.19, 2.64, 23.35], [2.32, 2.4, 20.63], [4.91, 0.57, 31.52], [0.8, 4.51, 28.76], [4.96, 0.52, 26.0], [0.41, 4.25, 23.2], [-0.57, 3.88, 20.54], [2.16, 2.16, 31.52], [0.8, 1.32, 28.76], [2.2, 2.11, 26.0], [0.42, 1.03, 23.15], [4.94, 0.93, 20.51]], "relaxed_positions_A": [[1.38, 0.8, 6.88], [0.0, 1.59, 9.13], [-1.38, 2.39, 11.36], [1.36, 0.81, 13.61], [-0.03, 1.59, 15.87], [2.78, 4.73, 18.16], [0.0, 3.18, 6.88], [-1.38, 3.97, 9.13], [2.76, 4.77, 11.36], [-0.01, 3.19, 13.61], [-1.37, 3.99, 15.87], [4.13, 2.4, 18.19], [4.14, 0.8, 6.88], [2.76, 1.59, 9.13], [1.38, 2.39, 11.36], [4.11, 0.8, 13.61], [2.73, 1.62, 15.87], [2.79, 0.06, 18.17], [2.76, 3.18, 6.88], [1.38, 3.97, 9.13], [0.0, 4.77, 11.36], [2.74, 3.19, 13.61], [1.36, 3.99, 15.87], [1.31, 2.39, 18.17], [-0.6, 4.02, 31.58], [3.56, 3.18, 28.81], [-0.55, 3.97, 26.06], [3.6, 3.16, 23.28], [2.27, 2.36, 20.55], [4.91, 0.83, 31.58], [0.8, 4.77, 28.81], [4.96, 0.79, 26.06], [0.84, 4.76, 23.3], [-0.5, 3.95, 20.55], [2.16, 2.43, 31.58], [0.8, 1.59, 28.81], [2.2, 2.38, 26.06], [0.85, 1.58, 23.29], [5.02, 0.78, 20.56]], "largest_force_eV_per_A": 0.07}, "run_times": ["structure search with the learned potential PET-MAD and D3 (39 atoms): 151 s on 16 vCPUs (Intel Xeon).", "r²SCAN+rVV10 relaxation of a slab in our DFT code, 2 runs (15 to 39 atoms): 238 to 2,085 s each on 16 vCPUs (Intel Xeon).", "r²SCAN+rVV10 single point of a slab in our DFT code, 2 runs (15 to 39 atoms): 116 to 756 s each on 16 vCPUs (Intel Xeon).", "r²SCAN+rVV10 relaxation of a slab in our DFT code (24 atoms): 41 s on 16 vCPUs (Intel Xeon).", "r²SCAN+rVV10 single point of a slab in our DFT code (24 atoms): 71 s on 16 vCPUs (Intel Xeon)."]}